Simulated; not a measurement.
{"formula": "La2Mg3Al", "space_group": "R-3m", "property": "plasma frequency and Fermi velocity", "method": {"name": "r²SCAN", "program": "The DFT code and BoltzTraP2 26.3.1", "known_error": "In our tests on 28 metals, its plasma frequencies missed the measured ones by 13% in the median and were mostly too high, most of all in the magnets Fe and FeSn, at 1.7 and 2.6 times the measured."}, "notes": ["BoltzTraP2 interpolated the bands from 146 irreducible k-points. The sums over the Fermi surface are at 300 K, without spin–orbit coupling. The plasma frequency is Drude's, unscreened. All electrons are taken to have one mean free path λ, which isn't calculated. Correlations that make electrons heavier are left out."], "structure": {"cell": {"a": 5.979, "c": 15.38}, "sites": [["La", "6c", 0, 0, 0.3658], ["Mg", "9d", 0.5, 0, 0.5], ["Al", "3a", 0, 0, 0]], "relaxed_in": "r²SCAN", "starting_structure": "a calculated one from the Alexandria database"}, "values": {"plasma_frequency_eV": 3.77, "rms_fermi_velocity_1e5_m_per_s": 4.71, "resistivity_times_mean_free_path_1e-16_ohm_m2": 17.5, "lowest_plasma_frequency_eV": 3.29, "highest_plasma_frequency_eV": 4.59, "resistivity_times_mean_free_path_along_best_axis_1e-16_ohm_m2": 12.4, "resistivity_times_mean_free_path_along_worst_axis_1e-16_ohm_m2": 21.9}, "ground_state": {"method": "r²SCAN", "program": "dft", "energy_above_hull_meV_per_atom": 14, "magnetic_order": "none"}, "notes_on_the_results": {"notes": ["The plasma frequency is 3.29 eV in the ab plane and 4.59 along c, with a root mean square of 3.77. On their own k-mesh, these sums have 0.65 states per eV and atom at the Fermi level.", "The resistivity times λ is 21.9 × 10⁻¹⁶ Ω m² in the ab plane and 12.4 along c, with a harmonic mean of 17.5."]}, "run_times": {"this_property": ["r²SCAN single point with band energies, 2 runs (6 atoms, 7×7×7 k-mesh): 11 s (bands at 55 k-points) and 13 s (bands at 146 k-points) on 4 vCPUs (AMD EPYC).", "r²SCAN single point with band energies (6 atoms, 7×7×7 k-mesh, bands at 320 k-points): 7 s on 16 vCPUs (AMD EPYC).", "BoltzTraP2, band interpolation and Boltzmann transport, 2 runs (6 atoms, 5 bands): 4 s (55 irreducible k-points) and 4 s (146 irreducible k-points) on 4 vCPUs (AMD EPYC).", "Together these used 4.0 vCPU-minutes."]}}